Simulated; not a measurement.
{"formula": "Ni7Sn3", "space_group": "C2/m", "property": "relaxed structure and formation energy", "method": {"name": "r²SCAN", "program": "dft", "known_error": "On alloys and other crystals with few anions or none in our tests, it missed measured formation enthalpies by 0.05 eV per atom and volumes by 1.5% on average. Its competing phases and elements may have used any of our builds. Put on one zero, their energies agreed within 0.13 meV per atom in nine of ten, but about one magnetic run in fifty ended in another state."}, "notes": ["A learned potential took the relaxation's first steps, and DFT finished it. No distortion of lower symmetry was looked for, except any that an order of spins or orbitals brings, so the crystal may be unstable against one.", "The values with spin–orbit coupling rest on a further run, with no atom moved. All the others leave it out.", "The hull is built from a list of measured and predicted phases of these elements, in the same method. Most of those were relaxed by a learned potential and then loosely by DFT, which in a few left the potential's cell as it was.", "In our tests the cohesive energies of 22 transition metals missed by 0.4 eV per atom on average, and a compound carries its elements' errors in proportion.", "The states at the Fermi level are averaged over about 0.1 eV.", "A label such as Ni1 counts that element's sites, in the structure's order.", "The formation energy is relative to ferromagnetic fcc Ni and grey Sn.", "Our list of phases has no other structure of this formula, so none was compared.", "r²SCAN puts grey tin, the reference for Sn, about 0.1 eV per atom too far below white tin, the metal (against the real difference in Mehl et al., arXiv:2010.07168). So a metal's formation energy can be about 0.1 eV too high for each Sn atom, as our fit to measured intermetallics also finds, with a wide scatter. That changes its energy above the hull only where elemental Sn is a competing phase."], "structure": {"cell": {"a": 13.651, "b": 3.777, "c": 5.263, "beta": 103.84}, "sites": [["Ni", "2a", 0, 0, 0], ["Ni", "4i", 0.1964, 0, 0.6251], ["Ni", "4i", 0.4005, 0, 0.1784], ["Ni", "4i", 0.4047, 0, 0.6866], ["Sn", "2c", 0, 0, 0.5], ["Sn", "4i", 0.1927, 0, 0.1411]], "relaxed_in": "r²SCAN", "before_relaxation": {"source": "a calculated one from the Alexandria database", "space_group": "C2/m", "cell": {"a": 13.799, "b": 3.823, "c": 5.325, "beta": 103.59}, "sites": [["Ni", "2a", 0, 0, 0], ["Ni", "4i", 0.1964, 0, 0.6262], ["Ni", "4i", 0.4004, 0, 0.1779], ["Ni", "4i", 0.4047, 0, 0.6856], ["Sn", "2c", 0, 0, 0.5], ["Sn", "4i", 0.1924, 0, 0.1416]]}}, "values": {"formation_energy_eV_per_atom": -0.084, "energy_above_hull_meV_per_atom": 77, "cohesive_energy_eV_per_atom": 4.32, "band_gap_eV": 0.0, "states_at_fermi_level_per_eV_per_atom": 0.52, "unenhanced_sommerfeld_coefficient_mJ_per_K2_per_mol_of_atoms": 1.23, "density_g_per_cm3": 9.67, "volume_Å3_per_atom": 13.17, "magnetic_order": "none", "formation_energy_with_spin_orbit_eV_per_atom": -0.083, "band_gap_with_spin_orbit_eV": 0.0, "states_at_fermi_level_with_spin_orbit_per_eV_per_atom": 0.52, "dimensions_of_bonding": 3, "is_polar": false, "nearest_neighbours_Å": {"Ni–Sn": 2.54, "Ni–Ni": 2.58}, "neighbours": {"Ni1": "4 Sn (2 at 2.56 and 2 at 2.63 Å) and 8 Ni (4 at 2.63 and 4 at 2.64 Å) [cuboctahedron]", "Ni2": "5 Sn at 2.54 to 2.73 Å and 7 Ni at 2.65 to 2.89 Å [cuboctahedron]", "Ni3": "7 Ni at 2.58 to 2.66 Å and 5 Sn (2 at 2.64, 2 at 2.68 and 1 at 2.80 Å) [cuboctahedron]", "Ni4": "8 Ni at 2.58 to 2.78 Å and 4 Sn (2 at 2.59 and 2 at 2.61 Å) [cuboctahedron]", "Sn1": "12 Ni at 2.60 to 2.68 Å [cuboctahedron]", "Sn2": "10 Ni at 2.54 to 2.80 Å and 2 Sn at 3.06 Å [cuboctahedron]"}, "lowest_mixture_of_other_formulas": [{"formula": "Ni3Sn2", "space_group": "Pnma", "share_of_atoms": 0.75, "formation_energy_eV_per_atom": -0.215, "structure_is_from": "the Materials Project"}, {"formula": "Ni", "share_of_atoms": 0.25}], "energy_above_that_mixture_meV_per_atom": 77}, "notes_on_the_results": {"notes": ["The relaxed crystal is itself among the listed phases, one from Alexandria.", "No lower state came from starting with parallel or opposed spins."]}, "run_times": {"relaxation_and_ground_state": ["The learned potential PET-OMat, first guess at the structure, which DFT may not use (10 atoms): 13 s on 4 vCPUs (AMD EPYC).", "r²SCAN single point, 3 runs (10 atoms): from 17 s (240 k-points, light settings) to 31 s (288 k-points, light settings) on 4 vCPUs (Intel Xeon), summing to 77 s.", "r²SCAN single point, 10 runs: from 6 s to 18 s (both of those: 10 atoms, 240 k-points, spin-polarised, light settings) on 16 vCPUs, summing to 2.0 min.", "r²SCAN relaxation (10 atoms, 315 k-points, 6 steps): 9 s on 16 vCPUs (AMD EPYC).", "r²SCAN single point with band energies (10 atoms, 360 k-points, bands at 432 k-points): 11 s on 16 vCPUs (AMD EPYC).", "r²SCAN single point with density of states (10 atoms, 162 k-points, 1,296-point k-mesh for the density of states): 13 s on 16 vCPUs (AMD EPYC).", "r²SCAN+SOC single point with density of states (10 atoms, 162 k-points, 1,296-point k-mesh for the density of states): 39 s on 16 vCPUs (AMD EPYC).", "Together these used 57 vCPU-minutes."]}}